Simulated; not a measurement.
{"formula": "RbAgCoCl6", "space_group": "C2", "property": "effective masses", "method": {"name": "r²SCAN+U+rVV10 without spin–orbit coupling or phonons, as the bare bands' conductivity masses, averaged over each edge's carriers at 300 K", "program": "The DFT code and BoltzTraP2 26.3.1"}, "notes": ["A carrier's mass is the harmonic mean over directions.", "The distance to the next band is the least at one k-point, among the states within 0.1 eV of the edge.", "The moments are held in their order, which a real crystal may have lost at 300 K. Another order, even of nearly the same energy, can halve or double a heavy mass.", "Values are capped at 50 mₑ. A heavier mass is only rough, and the interpolation's noise can make it far too light.", "These masses can depend strongly on the U, and with the same U two codes differed by a quarter in one of our tests. Real carriers in such a crystal may hop as small polarons, which are left out.", "The remaining notes are on the crystal's structure and ground state.", "The crystal's structure is within 0.1 Å of space group P312.", "r²SCAN+U+rVV10 can choose the wrong magnetic order, or give one to a crystal that really has none.", "With a U, an order of the d orbitals can distort a crystal far more than it really does."], "caution": "Some of these results are doubtful; see the notes after them.", "values": {"electron_mass_mₑ": 18, "electron_masses_by_direction_mₑ": {"along a": 11, "along b": 14, "along c": "over 50"}, "electron_density_of_states_mass_mₑ": 15, "effective_density_of_conduction_states_at_300_K_per_cm3": 1.5e+21, "distance_to_the_next_conduction_band_of_its_spin_eV": 0.04, "hole_mass_mₑ": 6.5, "hole_masses_by_direction_mₑ": {"along a": 4.3, "along b": 4.4, "along c": "over 50"}, "hole_density_of_states_mass_mₑ": 10, "effective_density_of_valence_states_at_300_K_per_cm3": 8.1e+20, "distance_to_the_next_valence_band_of_its_spin_eV": 0.0}, "structure": {"cell": {"a": 6.321, "b": 11.032, "c": 7.304, "beta": 90.07}, "sites": [["Rb", "2a", 0, 0, 0], ["Ag", "2b", 0, 0.6656, 0.5], ["Co", "2b", 0, 0.3327, 0.5], ["Cl", "4c", 0.1279, 0.4959, 0.6961], ["Cl", "4c", 0.1755, 0.1844, 0.6929], ["Cl", "4c", 0.1863, 0.819, 0.6934]], "relaxed_in": "r²SCAN+U+rVV10 (U = 2.3 eV on Co)", "starting_structure": "a calculated one from the Alexandria database"}, "ground_state": {"method": "r²SCAN+U+rVV10", "program": "dft", "energy_above_hull_meV_per_atom": 96, "magnetic_order": "antiferromagnetic", "kind_of_order_is_decided_in_this_method": false}, "notes_on_the_results": {"notes": ["Electrons: 11.3 mₑ along a, 13.6 along b and 3100 along c, with a harmonic mean of 18.5. Their density-of-states mass, with all bands and valleys, is 15.1 mₑ. At the edge's own wavevector, the next band of its spin lies 0.16 eV higher. Among the states within 0.1 eV of the edge, that vertical distance falls to about 0.04 eV.", "Holes: 4.35 mₑ along a, 4.38 along b and over 1900 along c, with a harmonic mean of 6.54. Their density-of-states mass, with all bands and valleys, is 10.1 mₑ. At the edge's own wavevector, the next band of its spin lies 0.02 eV lower. Among the states within 0.1 eV of the edge, that vertical distance falls to zero.", "The gap of these bands, 0.58 eV, is well under HSE06's, 1.37, but HSE06 can overstate the gaps of such compounds, so either may be the nearer.", "The real crystal may be a metal, without these band edges.", "The magnetic cell is twice as large as the crystal's primitive cell. That folds the bands, so the next band can be the same one, brought from another wavevector.", "The remaining notes are on the crystal's structure and ground state.", "The crystal's relaxation began in space group P312 with 9 atoms in the primitive cell, and didn't keep that symmetry.", "The magnetic order is undecided, since the lowest states are too close to rank with confidence.", "The crystal has moments on Ag, which has no U, and in our tests on such compounds the gap in r²SCAN+U+rVV10 was typically a third of HSE06's."], "on_the_method": {"known_error": "We have no test on magnets or on bands as narrow as its electrons' and holes', whose masses depend strongly on the functional and the U, and whose real carriers often hop as small polarons."}}, "run_times": {"this_property": ["r²SCAN+U+rVV10 single point with band energies, 6 runs (18 atoms, 96 k-points, spin-polarised): from 24 s (bands at 2 k-points) to 2.1 min (bands at 320 k-points) on 16 vCPUs (AMD EPYC), summing to 7.9 min.", "BoltzTraP2, band interpolation and Boltzmann transport (18 atoms, 16 bands, 432 irreducible k-points): 10 s on 4 vCPUs (AMD EPYC).", "Together these used 2.1 vCPU-hours."]}}